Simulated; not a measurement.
{"formula": "Na2LiTlBr4", "space_group": "Cmcm", "property": "band gap", "method": {"name": "HSE06, without phonons or spin–orbit coupling, but for the values that name the coupling", "program": "dft", "known_error": "In our tests on ten halides of Tl or Pb, HSE06 without spin–orbit coupling missed the measured gap by 0.3 eV on average, either way."}, "notes": ["HSE06's band edges were sought on its k-mesh, at points where the ground state's bands lie at or near their edges, and where its own levels pointed to a narrower gap. So a place that symmetry doesn't fix is usually taken from those bands, and is only rough.", "The change that spin–orbit coupling makes to the gap is from HSE06 made self-consistent with it.", "In our tests on five halides of Tl or Pb, HSE06's gap with the coupling was 0.4 to 1.0 eV narrower than the measured one.", "Coordinates of k are in the reciprocal axes of the conventional cell."], "values": {"band_gap_eV": 4.95, "gap_type": "indirect", "valence_top_at": "near k = (0.23, 0.06, 0)", "conduction_bottom_at": "zone-boundary point k = (0.5, 0.5, 0)", "least_direct_gap_eV": 5.02, "least_direct_gap_at": "near k = (0, 1, 0.33)", "band_gap_with_spin_orbit_eV": 4.55, "least_direct_gap_with_spin_orbit_eV": 4.67}, "structure": {"cell": {"a": 4.234, "b": 14.358, "c": 14.499}, "sites": [["Na", "8f", 0, 0.3723, 0.0503], ["Li", "4c", 0, 0.8429, 0.25], ["Tl", "4c", 0, 0.1173, 0.25], ["Br", "4a", 0, 0, 0], ["Br", "4c", 0, 0.4355, 0.25], ["Br", "8f", 0, 0.2623, 0.6163]], "relaxed_in": "r²SCAN+rVV10", "starting_structure": "a calculated one from the Alexandria database"}, "ground_state": {"method": "r²SCAN+rVV10", "program": "dft", "energy_above_hull_meV_per_atom": 26, "band_gap_eV": 4.44, "band_gap_with_spin_orbit_eV": 4.0, "magnetic_order": "none"}, "run_times": {"this_property": ["HSE06 single point with band energies, 2 runs (16 atoms, 12 k-points): 14 s (bands at 5 k-points) and 15 s (bands at 6 k-points) on 16 vCPUs (Intel Xeon).", "HSE06+SOC single point with band energies (16 atoms, 12 k-points, bands at 5 k-points): 77 s on 32 vCPUs (Intel Xeon).", "Together these used 49 vCPU-minutes."]}}